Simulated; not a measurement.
{"formula": "Fe2Pd4Pt3", "space_group": "C2/m", "property": "magnetic moments under pressure", "method": {"name": "r²SCAN, from cells of slightly less and more volume with the shape and atoms relaxed, at 0 K", "program": "dft", "known_error": "In our tests of r²SCAN on three strongly magnetic metals, the net moment's fall with pressure was within 12% of the measured one in two of them, but three times too small in YFe₂, and in 29 crystals whose d ln m/d ln V was 1 or more, another meta-GGA found no magnetic order in half, and typically differed by a factor of two in the rest."}, "notes": ["The values leave out spin–orbit coupling.", "The remaining notes are on the crystal's structure and ground state.", "r²SCAN puts the magnetic metals Cr, Fe and Co too low in energy beside many of their compounds, so one that has been made can seem unstable, most of all where that element is among its competing phases.", "r²SCAN can give a metal moments that are too large, or that the real one lacks, and can choose the wrong order."], "structure": {"cell": {"a": 8.696, "b": 3.901, "c": 8.19, "beta": 109.09}, "sites": [["Fe", "4i", 0.332, 0, 0.7756], ["Pd", "4i", 0.0034, 0, 0.6703], ["Pd", "4i", 0.3342, 0, 0.1073], ["Pt", "2a", 0, 0, 0], ["Pt", "4i", 0.3302, 0, 0.4441]], "relaxed_in": "r²SCAN", "starting_structure": "a calculated one from the Alexandria database"}, "values": {"log_moment_slope_with_log_volume": 0.2, "hydrostatic_bulk_modulus_GPa": 208}, "ground_state": {"method": "r²SCAN", "program": "dft", "energy_above_hull_meV_per_atom": 35, "magnetic_order": "ferromagnetic"}, "notes_on_the_results": {"notes": ["With 2% less and more volume (steps of 0.02 in ln V), and the shape and atoms relaxed, in the same magnetic order, the pressure changes by +4.39 and −3.95 GPa, which is a bulk modulus of 208 GPa. Each 1% of volume changes a by 0.31%, b by 0.37% and c by 0.31%, and the angles too.", "The integral of the spin density's size, which is 1.10 μB per atom, changes by −0.41% when squeezed and by +0.37% when stretched, so d ln m/d ln V is 0.20. The net moment changes by −0.036 and +0.033 μB per formula unit."]}, "run_times": {"this_property": ["r²SCAN relaxation in a fixed cell, 9 runs (9 atoms, 675 k-points, spin-polarised): from 31 s (2 steps) to 70 s (3 steps) on 16 vCPUs (Intel Xeon), summing to 6.8 min."]}}